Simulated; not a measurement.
{"formula": "CoSn4", "space_group": "Fdd2", "property": "relaxed structure and formation energy", "method": {"name": "r²SCAN", "program": "dft", "known_error": "On alloys and other crystals with few anions or none in our tests, it missed measured formation enthalpies by 0.05 eV per atom and volumes by 1.5% on average. Its competing phases and elements may have used any of our builds. Put on one zero, their energies agreed within 0.13 meV per atom in nine of ten, but about one magnetic run in fifty ended in another state."}, "notes": ["A learned potential took the relaxation's first steps, and DFT finished it. No distortion of lower symmetry was looked for, except any that an order of spins or orbitals brings, so the crystal may be unstable against one.", "The values with spin–orbit coupling rest on a further run, with no atom moved. All the others leave it out.", "The hull is built from a list of measured and predicted phases of these elements, in the same method. Most of those were relaxed by a learned potential and then loosely by DFT, which in a few left the potential's cell as it was.", "In our tests the cohesive energies of 22 transition metals missed by 0.4 eV per atom on average, and a compound carries its elements' errors in proportion.", "The states at the Fermi level are averaged over about 0.1 eV.", "A label such as Sn1 counts that element's sites, in the structure's order.", "The formation energy is relative to ferromagnetic fcc Co (lower in r²SCAN than its usual form) and grey Sn.", "r²SCAN puts the magnetic metals Cr, Fe and Co too low in energy beside many of their compounds, so one that has been made can seem unstable, most of all where that element is among its competing phases. In our tests, the formation energies of CoSb, Co₂P, Zr₂Co, HfCo₂, FeGe, FeSi and Cr₃Si lay about 0.1 to 0.2 eV per atom above measured ones, but those of Pt's alloys with Cr or Fe (CrPt₃, FePt, FePt₃ and Fe₃Pt) lay about as far below. r²SCAN puts grey tin, the reference for Sn, about 0.1 eV per atom too far below white tin, the metal (against the real difference in Mehl et al., arXiv:2010.07168). So a metal's formation energy can be about 0.1 eV too high for each Sn atom, as our fit to measured intermetallics also finds, with a wide scatter. That changes its energy above the hull only where elemental Sn is a competing phase."], "values": {"formation_energy_eV_per_atom": 0.165, "energy_above_hull_meV_per_atom": 165, "cohesive_energy_eV_per_atom": 3.39, "band_gap_eV": 0.0, "states_at_fermi_level_per_eV_per_atom": 0.49, "unenhanced_sommerfeld_coefficient_mJ_per_K2_per_mol_of_atoms": 1.16, "density_g_per_cm3": 7.42, "volume_Å3_per_atom": 23.88, "magnetic_order": "none", "formation_energy_with_spin_orbit_eV_per_atom": 0.167, "band_gap_with_spin_orbit_eV": 0.0, "states_at_fermi_level_with_spin_orbit_per_eV_per_atom": 0.49, "dimensions_of_bonding": 3, "is_polar": true, "nearest_neighbours_Å": {"Co–Sn": 2.48}, "neighbours": {"Co": "6 Sn (2 at 2.48, 2 at 2.51 and 2 at 2.53 Å) [octahedron, angles 80 to 101°]", "Sn1": "2 Co at 2.48 and 2.51 Å (124° apart) and 3 Sn (1 at 3.04, 1 at 3.19 and 1 at 3.25 Å)", "Sn2": "1 Co at 2.53 Å and 5 Sn at 3.04 to 3.32 Å"}, "lowest_mixture_of_other_formulas": [{"formula": "Sn", "share_of_atoms": 0.8}, {"formula": "Co", "share_of_atoms": 0.2}], "energy_above_that_mixture_meV_per_atom": 165}, "structure": {"cell": {"a": 10.796, "b": 11.502, "c": 7.693}, "sites": [["Co", "8a", 0, 0, 0], ["Sn", "16b", 0.0476, 0.1445, 0.2289], ["Sn", "16b", 0.1021, 0.1175, 0.7623]], "relaxed_in": "r²SCAN", "before_relaxation": {"source": "a calculated one from the Open Quantum Materials Database", "space_group": "Fdd2", "cell": {"a": 11.803, "b": 11.872, "c": 6.85}, "sites": [["Co", "8a", 0, 0, 0], ["Sn", "16b", 0.0721, 0.1336, 0.2575], ["Sn", "16b", 0.0907, 0.1259, 0.7459]]}}, "notes_on_the_results": {"notes": ["Another structure of this formula, one built by analogy with a form of RhSn₄, in space group I4_1/acd, lies 78 meV per atom below the crystal. That structure has a formation energy of 0.087 eV per atom and 22.2 Å³ per atom, and is listed with 20 atoms in its primitive cell. On its own mesh of k-points, that structure's gap is zero in r²SCAN.", "No lower state came from starting with parallel or opposed spins."]}, "run_times": {"relaxation_and_ground_state": ["The learned potential PET-OMat, first guess at the structure, which DFT may not use (10 atoms): 9 s on 4 vCPUs (AMD EPYC).", "r²SCAN single point, 7 runs (10 atoms): from 13 s (189 k-points, light settings) to 52 s (189 k-points, spin-polarised, light settings) on 4 vCPUs, summing to 2.9 min.", "r²SCAN single point, 6 runs: from 19 s (10 atoms, 189 k-points, spin-polarised, light settings) to 50 s (20 atoms, 96 k-points, spin-polarised, light settings) on 16 vCPUs, summing to 4.0 min.", "r²SCAN relaxation, 3 runs (10 atoms): from 10 s (192 k-points, 2 steps) to 37 s (8×8×8 k-mesh, 9 steps) on 16 vCPUs (AMD EPYC), summing to 73 s.", "r²SCAN single point with band energies (10 atoms, 192 k-points, bands at 160 k-points): 61 s on 16 vCPUs (AMD EPYC).", "r²SCAN single point with density of states (10 atoms, 105 k-points, 840-point k-mesh for the density of states): 18 s on 16 vCPUs (Intel Xeon).", "r²SCAN+SOC single point with density of states (10 atoms, 105 k-points, 840-point k-mesh for the density of states): 76 s on 16 vCPUs (Intel Xeon).", "Together these used 2.3 vCPU-hours."]}}